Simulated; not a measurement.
{"formula": "Cs6AlSb3", "space_group": "P2_1/m", "property": "relaxed structure and formation energy", "method": {"name": "r²SCAN+rVV10", "program": "dft", "known_error": "On compounds with a large volume per atom in our tests, it missed measured formation enthalpies by 0.06 eV per atom and volumes by 1.7% on average. Its competing phases and elements may have used one too. Put on one zero, their energies agreed within 0.13 meV per atom in nine of ten, but about one magnetic run in fifty ended in another state."}, "notes": ["A learned potential took the relaxation's first steps, and DFT finished it. No distortion of lower symmetry was looked for, except any that an order of spins or orbitals brings, so the crystal may be unstable against one.", "The values with spin–orbit coupling rest on a further run, with no atom moved. All the others leave it out.", "The hull is built from a list of measured and predicted phases of these elements, in the same method. Most of those were relaxed by a learned potential and then loosely by DFT, which in a few left the potential's cell as it was.", "A label such as Cs1 counts that element's sites, in the structure's order.", "The formation energy is relative to bcc Cs, fcc Al and rhombohedral Sb.", "Our list of phases has no other structure of this formula, so none was compared.", "Without spin–orbit coupling, a narrow gap in r²SCAN+rVV10 of a compound of Sb, Te, Hg or Tl can be too wide as well as too narrow."], "values": {"formation_energy_eV_per_atom": -0.637, "energy_above_hull_meV_per_atom": 0, "cohesive_energy_eV_per_atom": 2.32, "band_gap_eV": 1.06, "gap_is_direct": false, "least_direct_gap_eV": 1.2, "density_g_per_cm3": 4.54, "volume_Å3_per_atom": 43.52, "magnetic_order": "none", "formation_energy_with_spin_orbit_eV_per_atom": -0.639, "band_gap_with_spin_orbit_eV": 1.02, "least_direct_gap_with_spin_orbit_eV": 1.17, "dimensions_of_bonding": 3, "is_polar": false, "nearest_neighbours_Å": {"Al–Sb": 2.62, "Cs–Cs": 3.77, "Cs–Sb": 3.79}, "neighbours": {"Cs1": "6 Cs at 3.81 to 4.65 Å, 6 Sb at 4.00 to 4.30 Å and 3 Al (2 at 4.20 and 1 at 4.67 Å)", "Cs2": "6 Cs (5 at 3.77 to 4.14 and 1 at 4.65 Å), 6 Sb at 3.94 to 4.27 Å and 3 Al (2 at 4.22 and 1 at 4.62 Å)", "Cs3": "4 Sb (1 at 3.79, 2 at 3.82 and 1 at 3.94 Å) and 8 Cs at 3.95 to 4.50 Å", "Cs4": "7 Cs at 3.88 to 4.38 Å, 5 Sb (1 at 3.91, 2 at 4.03 and 2 at 4.11 Å) and 2 Al at 3.92 Å", "Cs5": "5 Sb (2 at 3.85, 2 at 3.94 and 1 at 4.20 Å) and 7 Cs at 3.88 to 4.47 Å", "Cs6": "4 Sb (2 at 3.80, 1 at 3.91 and 1 at 4.22 Å) and 8 Cs at 3.98 to 4.50 Å", "Al": "3 Sb (2 at 2.62 and 1 at 2.67 Å) and 6 Cs (2 at 3.92, 2 at 4.20 and 2 at 4.22 Å)", "Sb1, Sb2 and Sb3": "1 Al at 2.62 to 2.67 Å and 10 Cs at 3.79 to 4.30 Å"}, "lowest_mixture_of_other_formulas": [{"formula": "Cs3AlSb2", "space_group": "Ibam", "share_of_atoms": 0.6, "formation_energy_eV_per_atom": -0.591, "structure_is_from": "OQMD"}, {"formula": "Cs3Sb", "space_group": "Pmmn", "share_of_atoms": 0.4, "formation_energy_eV_per_atom": -0.578, "structure_is_from": "our own calculations"}], "energy_above_that_mixture_meV_per_atom": -51}, "measured": ["Measured at an unlisted temperature: a = 10.845 Å, b = 6.507 Å, c = 12.707 Å and β = 100.95° (Zeitschrift für Kristallographie 193, 283, 1990; COD 8104453). The relaxed volume is 1.1% smaller. In the measured cell, the relaxed fractional coordinates put every atom within 0.05 Å of its measured place.", "Measured: volume 44.02 Å³/atom (diffraction)."], "structure": {"cell": {"a": 10.8, "b": 6.486, "c": 12.664, "beta": 101.09}, "sites": [["Cs", "2e", 0.0429, 0.25, 0.0776], ["Cs", "2e", 0.0516, 0.25, 0.4462], ["Cs", "2e", 0.37, 0.25, 0.9823], ["Cs", "2e", 0.3821, 0.25, 0.3262], ["Cs", "2e", 0.3998, 0.25, 0.6348], ["Cs", "2e", 0.7414, 0.25, 0.215], ["Al", "2e", 0.826, 0.25, 0.7209], ["Sb", "2e", 0.0728, 0.25, 0.7678], ["Sb", "2e", 0.6902, 0.25, 0.8762], ["Sb", "2e", 0.7125, 0.25, 0.5182]], "relaxed_in": "r²SCAN+rVV10", "before_relaxation": {"source": "a measured one from the Crystallography Open Database", "space_group": "P2_1/m", "cell": {"a": 10.845, "b": 6.507, "c": 12.707, "beta": 100.95}, "sites": [["Cs", "2e", 0.0424, 0.25, 0.077], ["Cs", "2e", 0.0525, 0.25, 0.4482], ["Cs", "2e", 0.3684, 0.25, 0.981], ["Cs", "2e", 0.3814, 0.25, 0.3259], ["Cs", "2e", 0.4012, 0.25, 0.6343], ["Cs", "2e", 0.7451, 0.25, 0.2169], ["Al", "2e", 0.8244, 0.25, 0.7209], ["Sb", "2e", 0.0701, 0.25, 0.7679], ["Sb", "2e", 0.6883, 0.25, 0.8753], ["Sb", "2e", 0.7126, 0.25, 0.5188]]}}, "notes_on_the_results": {"notes": ["The relaxed crystal is itself among the listed phases, and the Materials Project or the COD lists a sample in its space group.", "No moments survive from a start with parallel spins.", "The band gap is indirect, from the zone-boundary point k = (0.5, 0, 0) to Γ. At their nearest, the two edges' k-points lie 0.30 Å⁻¹ apart. The least direct gap lies at Γ. Here k is in the reciprocal axes of the conventional cell."]}, "run_times": {"relaxation_and_ground_state": ["r²SCAN+rVV10 single point (20 atoms, 12 k-points, spin-polarised): 14 s on 16 vCPUs (AMD EPYC).", "r²SCAN+rVV10 single point (20 atoms, 12 k-points): 30 s on 4 vCPUs (AMD EPYC).", "r²SCAN+rVV10 relaxation, 2 runs (20 atoms): 17 s (12 k-points, 6 steps) and 21 s (50 k-points, 2 steps) on 16 vCPUs (AMD EPYC).", "r²SCAN+rVV10 single point with band energies, 2 runs (20 atoms, 12 k-points): 14 s (bands at 20 k-points) and 25 s (bands at 48 k-points) on 16 vCPUs (AMD EPYC).", "r²SCAN+rVV10+SOC single point with band energies (20 atoms, 12 k-points, bands at 13 k-points): 27 s on 16 vCPUs (AMD EPYC).", "Together these used 33 vCPU-minutes."]}}